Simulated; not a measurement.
{"formula": "BeO", "space_group": "P6_3mc", "property": "the optical frequencies, with the atoms that move in each", "method": {"name": "lattice dynamics at Γ, starting from the crystal as relaxed in LAK", "program": "VASP 6.6.1", "run_in": "LAK", "as_run": ["VASP calculated the vibrations at Γ from displacements in LAK, for the relaxed crystal."], "in_general": "The harmonic frequencies at the zone centre of the primitive cell are calculated in the ground state's own method and magnetic order, for a metal or an insulator. They leave out the longitudinal shift, anharmonicity and the rest of the zone, so they can't show that a crystal is stable. Against 15 or more crystals' measurements, r²SCAN's and HSE06's highest frequency was typically 2 or 3% off, more if soft. Our DFT code gives the force constants, or VASP the forces on displaced atoms, from which our own scripts take them. The scripts impose the crystal's symmetry and the acoustic sum rule, and find the modes."}, "notes": ["VASP calculated the vibrations at Γ from displacements in LAK, for the relaxed crystal."], "structure": {"cell": {"a": 2.703, "c": 4.39}, "sites": [["Be", "2b", "1/3", "2/3", 0], ["O", "2b", "1/3", "2/3", 0.3779]], "relaxed_in": "LAK", "starting_structure": "a measured one from the Crystallography Open Database"}, "values": {"lowest_optical_vibration_at_Γ_in_cm⁻¹": 346, "highest_vibration_at_Γ_without_the_longitudinal_shift_in_cm⁻¹": 897}, "notes_on_the_results": {"notes": ["Optical vibrations at Γ in cm⁻¹, each with the element that has the largest share of its kinetic energy: 346 (×2, 67% O), 666 (×2, 67% Be), 668 (64% Be), 709 (×2, 64% Be), 718 (90% O), 897 (90% Be). In a polar crystal these are the transverse frequencies.", "Each element's frequency in cm⁻¹, if one of its atoms moved in every primitive cell, all in step, with the other atoms held, as a root mean square over sites and directions: Be 630 and O 503. That leaves out the forces between an atom and its own copies, the nearest 2.7 Å away, so an atom that moved alone could be far faster. The root mean square of all the frequencies at Γ, with the three acoustic ones as zero, is 570 cm⁻¹."]}, "run_times": {"this_calculation": ["VASP, LAK forces in one displaced cell for Γ phonons, 4 runs (4 atoms, 486 k-points): 19 to 30 s each on 16 vCPUs (AMD EPYC), summing to 92 s."]}}